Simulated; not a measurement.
{"property": "how strain changes a hop's barrier", "host": "fcc Ag", "formula": "Ag", "defect": "Ru on a site of Ag paired with a vacancy of Ag", "symbol": "Ru_Ag–v_Ag", "method": "Plane-wave PAW DFT, in a supercell of 108 sites with 4×4×4 k-points, Methfessel–Paxton smearing of 0.2 eV and the defect's own symmetry, at 0 K and without vibrations, dispersion or spin–orbit coupling. The starts are the lowest form and the highest saddle of the lowest path for long-range travel that a search with elastic bands had found in r²SCAN, without strain and with an older build. That path keeps the vacancy within 4.2 Å of the guest. PBEsol relaxed the atoms to 0.005 eV/Å without strain, and to 0.01 at each strain of the series. The saddle, to twice those forces, came from a minimum-mode search on 2×2×2 k-points that tested its curvature and order once but not its ends, and was mostly followed by relaxations across that mode and our own Newton steps along it. r²SCAN and RPBE each moved the atoms again, without strain. Each method has its own lattice and elastic constants, and its cutoff's middle is 390 eV in PBEsol, 450 eV in r²SCAN and 390 eV in RPBE. Each relaxed cell was searched for lower electronic states of that symmetry. A strained one starts from the unstrained structure and magnetic order, so another form may come lower under strain. Dipoles come from the stress less the perfect supercell's, averaged over the defect's own symmetry.", "known_error": "This kind missed its check against measurements. The main methods missed five measured migration volumes, all small and four of them in metals, by 93% of their mean size on average, and one in its sign. PBEsol came within 15% on average of ten activation volumes of diffusion in Cu, Ag, Au and Al, but those are mostly the vacancy's formation. Five interstitials' anisotropies at rest in bcc metals came within 4% on average, though four were measured only as one range. No compound or saddle's anisotropy was checked. The k-mesh suits the barrier and the migration volume, in which its error mostly cancels, but is coarse for each state's own relaxation volume and dipole. ", "definitions": "Strain and stress are positive in tension. The conventional cell's a lies along x and its b in the plane of x and y, and tensors are listed as xx, yy, zz, yz, xz and xy. The elastic dipole is minus the formation energy's slope in the strain, with the atoms' chemical potentials fixed. The relaxation volume is that energy's slope in the pressure, where 1 Å³ is 6.24 meV/GPa. It's the crystal's change of volume at a fixed number of sites. An atom's listed neighbours are only its nearest, and may leave out bonds that are over about a tenth longer. So these volumes and the series leave out the new site that a vacancy's atom may take elsewhere, which its formation volume and enthalpy would include. The barrier is the saddle's energy over the lowest form's, which needn't lie beside it, and leaves out the defect's formation. The migration dipole is the saddle's less the mean over the lowest form's orientations, and a positive migration volume means that pressure raises the barrier. Under biaxial strain the crystal is a film on the named plane with a free face, and under uniaxial stress a bar along the named direction with free sides, both by linear elasticity. Slopes are for the printed orientation under each equivalent plane or direction. The series takes at each sign the one that lowers the energy most, as if the defect could turn, and does so for the form and the saddle separately, so it gives the easiest copy of this hop, which needn't be enough for long-range travel. The barrier's slopes hold only while a strain splits the lowest form's orientations by less than kT.", "notes": ["In this host even 6×6×6 k-points leave a solute's relaxation volume somewhat uncertain. ", "Another form lay within 0.15 eV of the lowest, and could fall below it under strain.", "In PBEsol the search for lower electronic states lowered the saddle by 0.05 eV, and the values are for that lower state."], "host_crystal": {"space_group": "Fm-3m", "a_b_c_Å": {"PBEsol": [4.054, 4.054, 4.054], "r²SCAN": [4.105, 4.105, 4.105], "RPBE": [4.211, 4.211, 4.211]}, "volume_per_atom_Å3": {"PBEsol": 16.65, "r²SCAN": 17.29, "RPBE": 18.67}, "bulk_modulus_GPa": {"PBEsol": 119, "r²SCAN": 103, "RPBE": 74}, "elastic_constants_in_PBEsol_GPa": {"C11": 144, "C12": 106, "C44": 53}}, "lowest_form": {"structure_in_PBEsol": {"point_group_within_0.04_Å": "4mm", "in_words": "One Ru has 12 Ag at 2.82 to 2.83 Å, and lies on a site of Ag, which in the perfect crystal has 12 neighbours at a mean 2.87 Å. A site of Ag, which in the perfect crystal has 12 neighbours at a mean 2.87 Å, is empty, with 12 Ag at 2.82 to 2.83 Å from its middle.", "nearest_atoms_Å": ["Ru 2.02 0.00 0.00", "Ag -2.01 1.99 1.99", "Ag -2.01 -1.99 1.99", "Ag -2.01 1.99 -1.99", "Ag -2.01 -1.99 -1.99", "Ag 0.01 1.98 0.00", "Ag 0.01 0.00 1.98", "Ag 2.02 2.00 2.00", "Ag 0.01 -1.98 0.00", "Ag 2.02 -2.00 2.00", "Ag 0.01 0.00 -1.98", "Ag 2.02 2.00 -2.00", "Ag 2.02 -2.00 -2.00", "Ag -4.03 2.00 0.00", "Ag -4.03 0.00 2.00", "Ag 4.03 2.00 0.00", "Ag 4.03 0.00 2.00", "Ag -4.03 -2.00 0.00", "Ag -4.03 0.00 -2.00", "Ag 4.03 -2.00 0.00"]}, "change_in_the_cell's_moment_μB": {"PBEsol": 0.0, "r²SCAN": 1.7, "RPBE": 0.0}, "guest's_moment_μB": {"PBEsol": 0.0, "r²SCAN": 1.7, "RPBE": 0.0}, "Bader_charges_and_volumes_in_PBEsol": "Ru -0.01 e and 16.9 Å³", "elastic_dipole_eV": {"PBEsol": [-6.7, -6.6, -6.6, 0.0, 0.0, 0.0], "r²SCAN": [-5.3, -5.1, -5.1, 0.0, 0.0, 0.0], "RPBE": [-4.5, -4.3, -4.3, 0.0, 0.0, 0.0]}, "relaxation_volume_Å3": {"PBEsol": -8.9, "r²SCAN": -8.0, "RPBE": -9.5}}, "saddle": {"structure_in_PBEsol": {"point_group_within_0.04_Å": "mmm", "in_words": "One Ru lies between the sites, with 4 Ag at 2.64 Å. A site of Ag, which in the perfect crystal has 12 neighbours at a mean 2.87 Å, is empty, with 7 Ag at 2.69 to 2.82 Å and 4 Ag at 3.00 Å from its middle. A second has the same distances. The largest moments, in μB, are 1.57 on Ru.", "nearest_atoms_Å": ["Ru 0.00 0.00 0.00", "Ag -1.03 -1.03 2.20", "Ag 1.03 1.03 2.20", "Ag -1.03 -1.03 -2.20", "Ag 1.03 1.03 -2.20", "Ag -2.88 -0.92 0.00", "Ag 0.92 2.88 0.00", "Ag 2.88 0.92 0.00", "Ag -0.92 -2.88 0.00", "Ag -2.99 2.99 0.00", "Ag 2.99 -2.99 0.00", "Ag -2.99 1.00 2.02", "Ag -1.00 2.99 2.02", "Ag 2.99 -1.00 2.02", "Ag 1.00 -2.99 2.02", "Ag -2.99 1.00 -2.02", "Ag -1.00 2.99 -2.02", "Ag 2.99 -1.00 -2.02", "Ag 1.00 -2.99 -2.02"]}, "change_in_the_cell's_moment_μB": {"PBEsol": 1.8, "r²SCAN": 2.2, "RPBE": 2.0}, "guest's_moment_μB": {"PBEsol": 1.6, "r²SCAN": 2.1, "RPBE": 2.0}, "Bader_charges_and_volumes_in_PBEsol": "Ru +0.10 e and 20.3 Å³", "elastic_dipole_eV": {"PBEsol": [-6.5, -6.5, 1.2, 0.0, 0.0, 0.2], "r²SCAN": [-5.1, -5.1, 1.7, 0.0, 0.0, 0.2], "RPBE": [-4.2, -4.2, 2.0, 0.0, 0.0, 0.0]}, "relaxation_volume_Å3": {"PBEsol": -5.3, "r²SCAN": -4.4, "RPBE": -4.6}}, "hop": {"largest_moves_between_its_ends": "Ru by (-2.0, 2.0, 0.0) Å", "barrier_eV": {"PBEsol": 1.45, "r²SCAN": 1.06, "RPBE": 1.11}, "migration_dipole_eV": {"PBEsol": [0.1, 0.1, 7.8, 0.0, 0.0, 0.2], "r²SCAN": [0.0, 0.0, 6.9, 0.0, 0.0, 0.2], "RPBE": [0.2, 0.2, 6.3, 0.0, 0.0, 0.0]}, "migration_volume_Å3": {"PBEsol": 3.6, "r²SCAN": 3.6, "RPBE": 4.8}, "slopes_of_the_barrier": {"meV_per_%_of_biaxial_strain": {"(1 1 1), (1 1 -1)": {"PBEsol": -27, "r²SCAN": -23, "RPBE": -26}, "(1 -1 -1), (1 -1 1)": {"PBEsol": -32, "r²SCAN": -27, "RPBE": -26}}, "meV_per_%_of_strain_under_uniaxial_stress": {"[1 0 0], [0 1 0]": {"PBEsol": 33, "r²SCAN": 29, "RPBE": 26}, "[0 0 1]": {"PBEsol": -78, "r²SCAN": -68, "RPBE": -62}}}, "classical_rates_with_an_assumed_prefactor_of_1e13_per_s": {"at_400_°C": {"log10_of_hops_per_s": {"PBEsol": 2.1, "r²SCAN": 5.1, "RPBE": 4.7}, "factor_at_1_GPa_of_pressure": {"PBEsol": 0.68, "r²SCAN": 0.68, "RPBE": 0.59}, "range_of_the_methods_in_decades": 3.0}}}, "agreement_of_the_methods": "Each of the defect's volumes and slopes has 3 methods. Of the 7 that aren't close to zero, they agree on every sign, and their range is a median 20% of the largest size.", "series_in_PBEsol": {"hydrostatic_pressure": {"volume_change_%": [-1.5, 0.0, 1.5], "pressure_GPa": [1.87, 0.0, -1.7], "lowest_form": {"mean_distance_from_Ru_to_its_12_nearest_Ag_Å": [2.816, 2.828, 2.84], "mean_distance_from_an_empty_site_of_Ag_to_its_neighbours_Å": [2.811, 2.828, 2.844]}, "saddle": {"mean_distance_from_Ru_to_its_4_nearest_Ag_Å": [2.626, 2.639, 2.651], "mean_distance_from_an_empty_site_of_Ag_to_its_neighbours_less_any_that_has_left_its_site_Å": [2.845, 2.86, 2.875]}, "barrier_eV": [1.494, 1.454, 1.414]}, "biaxial_strain_on_(1 1 1)_unless_another_is_named": {"strain_%": [-2.0, -1.0, 0.0, 1.0, 2.0], "stress_GPa": [-4.72, -2.18, 0.0, 1.84, 3.35], "volume_change_per_unit_strain": 1.12, "lowest_form": {"mean_distance_from_Ru_to_its_12_nearest_Ag_Å": [2.81, 2.819, 2.828, 2.837, 2.845], "mean_distance_from_an_empty_site_of_Ag_to_its_neighbours_Å": [2.801, 2.815, 2.828, 2.84, 2.854]}, "saddle": {"plane": ["(1 1 1)", "(1 1 1)", null, "(1 -1 -1)", "(1 -1 -1)"], "mean_distance_from_Ru_to_its_4_nearest_Ag_Å": [2.625, 2.632, 2.639, 2.65, 2.662], "mean_distance_from_an_empty_site_of_Ag_to_its_neighbours_less_any_that_has_left_its_site_Å": [2.838, 2.849, 2.86, 2.872, 2.885]}, "barrier_eV": [1.522, 1.484, 1.454, 1.417, 1.38]}, "uniaxial_stress_along_[1 0 0]_unless_another_is_named": {"strain_%": [-1.0, 0.0, 1.0], "stress_GPa": [-0.51, 0.0, 0.56], "volume_change_per_unit_strain": 0.15, "lowest_form": {"direction": ["[1 0 0]", null, "[0 1 0]"], "mean_distance_from_Ru_to_its_12_nearest_Ag_Å": [2.827, 2.828, 2.829], "mean_distance_from_an_empty_site_of_Ag_to_its_neighbours_Å": [2.826, 2.828, 2.829]}, "saddle": {"direction": ["[1 0 0]", null, "[0 0 1]"], "mean_distance_from_Ru_to_its_4_nearest_Ag_Å": [2.64, 2.639, 2.646], "mean_distance_from_an_empty_site_of_Ag_to_its_neighbours_less_any_that_has_left_its_site_Å": [2.858, 2.86, 2.861]}, "barrier_eV": [1.421, 1.454, 1.377]}}, "run_times": ["PBEsol relaxation and search for lower states of the perfect supercell, in the DFT code (108 atoms): 141 s on 16 vCPUs (AMD EPYC).", "PBEsol relaxation and search for lower states, in the DFT code (107 atoms): 529 s on 16 vCPUs (AMD EPYC).", "PBEsol relaxations and searches for lower states under strain of the perfect supercell, in the DFT code, 6 runs (108 atoms): 252 to 901 s each on 16 vCPUs (AMD EPYC).", "PBEsol relaxations and searches for lower states under strain, in the DFT code, 2 runs (107 atoms): 1,406 to 2,016 s each on 16 vCPUs (AMD EPYC, Intel Xeon).", "PBEsol relaxations and searches for lower states under strain, in the DFT code, in which at least one calculation stopped for want of memory (107 atoms): 461 s on 16 vCPUs (Intel Xeon).", "PBEsol relaxations and searches for lower states under strain, in the DFT code (107 atoms): 3,018 s on 32 vCPUs (AMD EPYC).", "PBEsol saddle search, in the DFT code (107 atoms): 2,586 s on 16 vCPUs (Intel Xeon).", "PBEsol saddle search and search for lower states, in the DFT code (107 atoms): 1,918 s on 16 vCPUs (Intel Xeon).", "PBEsol saddle searches and searches for lower states under strain, in the DFT code, 3 runs (107 atoms): 1,353 to 1,709 s each on 32 vCPUs (AMD EPYC, AMD EPYC 9755, Intel Xeon).", "r²SCAN relaxation and search for lower states of the perfect supercell, in the DFT code (108 atoms): 236 s on 16 vCPUs (AMD EPYC).", "r²SCAN relaxation and search for lower states, in the DFT code (107 atoms): 1,274 s on 16 vCPUs (AMD EPYC).", "r²SCAN saddle search and search for lower states, in the DFT code (107 atoms): 784 s on 32 vCPUs (AMD EPYC 9755).", "RPBE relaxation and search for lower states of the perfect supercell, in the DFT code (108 atoms): 69 s on 16 vCPUs (AMD EPYC).", "RPBE relaxation and search for lower states, in the DFT code (107 atoms): 718 s on 16 vCPUs (AMD EPYC 9755).", "RPBE saddle search and search for lower states, in the DFT code (107 atoms): 864 s on 32 vCPUs (Intel Xeon)."]}